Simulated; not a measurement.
{"formula": "Ba2CaWO6", "space_group": "I4/m", "property": "electric field gradients and quadrupole couplings", "method": {"name": "r²SCAN", "program": "dft", "known_error": "In our tests on 74 crystals, 83 quadrupole couplings of various elements lay typically 10% from the measured ones, and within 25% four times in five, though small ones can be far off."}, "notes": ["The gradients are for atoms at rest. Vzz is the tensor's principal value of largest size. A coupling is the size of eQVzz/h, for the isotope's tabulated quadrupole moment Q (Stone, IAEA, INDC(NDS)-0833, 2021). A site's number counts its element's sites in the structure's order.", "Spin–orbit coupling is left out, which can move the gradients at and beside W. In our tests it moved some heavy elements' by next to nothing, and Bi's in Bi₂Se₃ by over half.", "We haven't compared a gradient at W with measurement, so the known error doesn't cover it.", "The remaining notes are on the crystal's structure and ground state.", "In a wide-gap oxide of Ti, V, Nb, Ta, Mo or W, the gap in r²SCAN is typically 0 to 15% below the measured edge of absorption, by our tests."], "values": {"sites": {"Ba": {"Vzz_1e21_V_per_m2": -3.6, "asymmetry": 0.0, "isotope": "137Ba", "quadrupole_coupling_size_MHz": 20.6, "highest_NQR_line_MHz": 10.3}, "Ca": {"Vzz_1e21_V_per_m2": 0.053, "asymmetry": 0.0, "isotope": "43Ca", "quadrupole_coupling_size_MHz": 0.052, "highest_NQR_line_MHz": 0.011}, "W": {"Vzz_1e21_V_per_m2": 0.53, "asymmetry": 0.0}, "O1": {"Vzz_1e21_V_per_m2": -0.184, "asymmetry": 0.0, "Vzz_axis": "along c (towards a neighbouring W)", "isotope": "17O", "quadrupole_coupling_size_MHz": 0.114, "highest_NQR_line_MHz": 0.034}, "O2": {"Vzz_1e21_V_per_m2": -0.25, "asymmetry": 0.19, "Vzz_axis": "at right angles to c", "isotope": "17O", "quadrupole_coupling_size_MHz": 0.155, "highest_NQR_line_MHz": 0.046}}}, "structure": {"cell": {"a": 5.928, "c": 8.441}, "sites": [["Ba", "4d", 0, 0.5, 0.25], ["Ca", "2a", 0, 0, 0], ["W", "2b", 0, 0, 0.5], ["O", "4e", 0, 0, 0.2717], ["O", "8h", 0.2443, 0.2998, 0]], "relaxed_in": "r²SCAN", "starting_structure": "a measured one from the Crystallography Open Database"}, "ground_state": {"method": "r²SCAN", "program": "dft", "energy_above_hull_meV_per_atom": 0, "magnetic_order": "none"}, "notes_on_the_results": {"notes": ["By Löwdin's projections, O1's p orbital along the axis of Vzz holds 1.65 electrons, and the two across it 1.66 each on average; O2's p orbital along the axis of Vzz holds 1.66 electrons, and the two across it 1.65 each on average. These counts move charge from anions to cations, so they compare only between sites with like neighbours, and to about 0.03 electron. So small an imbalance says little about the gradient."]}, "run_times": {"this_property": ["r²SCAN single point with electric field gradients (10 atoms, 245 k-points): 5 s on 4 vCPUs (AMD EPYC).", "r²SCAN single point (10 atoms, 245 k-points): 7 s on 4 vCPUs (AMD EPYC).", "Together these used 48 vCPU-seconds."]}}